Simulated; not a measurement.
{"formula": "BiGaO3", "space_group": "Pnma", "property": "lattice thermal conductivity", "of": {"temperature_K": 300}, "method": {"name": "harmonic phonons by finite displacements in r²SCAN", "program": "Our DFT code for the forces and phonopy 4.13 for the interpolation, with our own scripts for the force constants and sums", "known_error": "In our tests of r²SCAN, 11 of 136 crystals with a measured structure had an imaginary mode, and in 7 crystals whose lowest mode was at 20i to 73i cm⁻¹, VASP's lay within 9 cm⁻¹ of it."}, "notes": ["Wavevectors q are in the reciprocal axes of the conventional cell.", "The vibrations are calculated without spin–orbit coupling, which can shift them with such heavy atoms.", "The remaining notes are on the crystal's structure and ground state.", "With spin–orbit coupling a gap in r²SCAN is usually too narrow, so it needn't be nearer the real one than the gap without."], "caution": "Some of these results are doubtful; see the notes after them.", "structure": {"cell": {"a": 5.574, "b": 7.742, "c": 5.408}, "sites": [["Bi", "4c", 0.0472, 0.25, 0.493], ["Ga", "4a", 0, 0, 0], ["O", "4c", 0.4769, 0.25, 0.5863], ["O", "8d", 0.2038, 0.5417, 0.7005]], "relaxed_in": "r²SCAN", "starting_structure": "a calculated one from the Open Quantum Materials Database"}, "values": {"conductivity_W_per_m_K": null}, "ground_state": {"method": "r²SCAN", "program": "our DFT code", "energy_above_hull_meV_per_atom": 74, "magnetic_order": "none"}, "notes_on_the_results": {"notes": ["No conductivity was calculated, since the Boltzmann equation needs every phonon to be real.", "There are imaginary modes at 3 of the 8 wavevectors that were calculated. The lowest calculated mode is 58i cm⁻¹ at q = (0, 1/2, 1/2). It has 64% of its kinetic energy on Bi and 35% on O. O moves furthest. So the crystal would distort at 0 K, unless zero-point motion prevents it. Heat can make such a structure stable, which harmonic phonons can't show.", "The remaining notes are on the crystal's structure and ground state.", "Another structure of this formula, a measured one (COD 4002370) in space group Pcca, lies 59 meV per atom below the crystal.", "Without spin–orbit coupling, a wide gap in r²SCAN of an oxide of Bi is typically within about 10% of the measured edge of absorption."]}, "run_times": {"this_property": ["Our DFT code, r²SCAN single point, 21 runs (20 atoms, 64 k-points): 17 to 90 s each on 4 vCPUs, summing to 19 min.", "Our DFT code, r²SCAN single point, 60 runs (40 atoms, 32 k-points): 18 to 66 s each on 16 vCPUs, summing to 41 min.", "Our DFT code, r²SCAN DFPT permittivity and Born charges with their ground state (20 atoms, 36 k-points, further k-points of its own for the field's response): 20 s on 16 vCPUs (Intel Xeon).", "phonopy, phonon spectrum and thermal properties from given force constants (20 atoms): 9 s on 4 vCPUs (Intel Xeon).", "phonopy, phonon density of states from given force constants (20 atoms): 2 s on 4 vCPUs (Intel Xeon).", "Together these used 12 vCPU-hours."]}}